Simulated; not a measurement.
{"series": "Ions by the loss of X from InFX2, in the gas", "what_changes": "the ligand X", "about": "These values are gathered from the members' own records, and the series may have further members that aren't given here. A pair of members is compared in the methods that have both. The methods disagree on it if two put it in opposite orders, each by more than any stated margin, and it's otherwise too close to tell if one is within that margin. Signs are counted likewise. A percentage is null where the mean size is within the margin. Agreement between methods doesn't show that they're right.", "quantities": [{"quantity": "the threshold at 0 K of dissociative attachment, with the electron on what is lost, in eV", "methods_and_checks": ["A threshold is the least energy that an electron has to bring for the parts at rest, with no barrier or resonance calculated, and a negative one means that the step gives out energy. Single points in PySCF, in a triple-zeta basis with diffuse functions (quadruple zeta for CCSD(T)), on ωB97X-D3(BJ) structures, with a shared spin–orbit shift and, unless the value is vertical, zero-point energy. A member may never have been made. Each ion has the lowest form that any start reached. Other isomers weren't searched for, and may lie lower. Thresholds of attachment aren't checked against measurements."], "members": [{"member": "e⁻ + InH2F → InHF + H⁻ (X = H)", "ωB97M-V": 2.2, "PBE0-D3(BJ)": 2.21, "r²SCAN-D4": 2.11, "B2GP-PLYP-D3(BJ)": 2.32, "CCSD(T)": 2.22}, {"member": "e⁻ + InMe2F → InMeF + CH3⁻ (X = Me)", "ωB97M-V": 2.65, "PBE0-D3(BJ)": 2.63, "r²SCAN-D4": 2.5, "B2GP-PLYP-D3(BJ)": 2.63, "CCSD(T)": 2.62}, {"member": "e⁻ + InFCl2 → InFCl + Cl⁻ (X = Cl)", "ωB97M-V": 0.07, "PBE0-D3(BJ)": 0.04, "r²SCAN-D4": 0.0, "B2GP-PLYP-D3(BJ)": 0.06, "CCSD(T)": 0.13}, {"member": "e⁻ + InFBr2 → InFBr + Br⁻ (X = Br)", "ωB97M-V": -0.15, "PBE0-D3(BJ)": -0.17, "r²SCAN-D4": -0.22, "B2GP-PLYP-D3(BJ)": -0.12, "CCSD(T)": -0.11}, {"member": "e⁻ + InFI2 → InFI + I⁻ (X = I)", "ωB97M-V": -0.43, "PBE0-D3(BJ)": -0.43, "r²SCAN-D4": -0.5, "B2GP-PLYP-D3(BJ)": -0.34, "CCSD(T)": -0.39}, {"member": "e⁻ + InF(NH2)2 → InF(NH2) + NH2⁻ (X = NH2, amido)", "ωB97M-V": 2.33, "PBE0-D3(BJ)": 2.29, "r²SCAN-D4": 2.16, "B2GP-PLYP-D3(BJ)": 2.29, "CCSD(T)": 2.3}, {"member": "e⁻ + InF(OH)2 → InF(OH) + OH⁻ (X = OH, hydroxo)", "ωB97M-V": 1.77, "PBE0-D3(BJ)": 1.73, "r²SCAN-D4": 1.68, "B2GP-PLYP-D3(BJ)": 1.71, "CCSD(T)": 1.78}], "agreement": {"margin": 0.05, "all methods": {"on_each_member's_sign": {"agree": 6, "disagree": 0, "too_close_to_tell": 1}, "on_each_pair's_order": {"agree": 20, "disagree": 0, "too_close_to_tell": 1}}, "PBE0-D3(BJ) against ωB97M-V": {"on_each_member's_sign": {"agree": 6, "disagree": 0, "too_close_to_tell": 1}, "on_each_pair's_order": {"agree": 21, "disagree": 0}, "mean_difference": -0.02, "mean_absolute_difference_as_percent_of_the_mean_size": 1.7, "mean_absolute_difference_in_changes_between_members_as_percent_of_their_mean_size": 1.5}, "r²SCAN-D4 against ωB97M-V": {"on_each_member's_sign": {"agree": 6, "disagree": 0, "too_close_to_tell": 1}, "on_each_pair's_order": {"agree": 20, "disagree": 0, "too_close_to_tell": 1}, "mean_difference": -0.101, "mean_absolute_difference_as_percent_of_the_mean_size": 7.4, "mean_absolute_difference_in_changes_between_members_as_percent_of_their_mean_size": 2.9}, "B2GP-PLYP-D3(BJ) against ωB97M-V": {"on_each_member's_sign": {"agree": 7, "disagree": 0}, "on_each_pair's_order": {"agree": 20, "disagree": 0, "too_close_to_tell": 1}, "mean_difference": 0.0157, "mean_absolute_difference_as_percent_of_the_mean_size": 3.9, "mean_absolute_difference_in_changes_between_members_as_percent_of_their_mean_size": 5.2}, "CCSD(T) against ωB97M-V": {"on_each_member's_sign": {"agree": 7, "disagree": 0}, "on_each_pair's_order": {"agree": 21, "disagree": 0}, "mean_difference": 0.0157, "mean_absolute_difference_as_percent_of_the_mean_size": 2.4, "mean_absolute_difference_in_changes_between_members_as_percent_of_their_mean_size": 2.7}}}, {"quantity": "the threshold at 0 K of dissociative ionisation, in eV", "methods_and_checks": ["A threshold is the least energy that an electron has to bring for the parts at rest, with no barrier or resonance calculated, and a negative one means that the step gives out energy. Single points in PySCF, in a triple-zeta basis with diffuse functions (quadruple zeta for CCSD(T)), on ωB97X-D3(BJ) structures, with a shared spin–orbit shift and, unless the value is vertical, zero-point energy. A member may never have been made. Each ion has the lowest form that any start reached. Other isomers weren't searched for, and may lie lower. The check that follows covers only the members that are marked as within it. On 16 measured thresholds of dissociative ionisation (of halomethanes, three hydrides and three carbonyls), ωB97M-V is off by a mean of 0.25 eV (2.1%), which passes the limit of 3% that was set beforehand, as do its trends."], "members": [{"member": "e⁻ + InH2F → InHF⁺ + H + 2 e⁻ (X = H)", "ωB97M-V": 10.62, "PBE0-D3(BJ)": 10.51, "r²SCAN-D4": 10.59, "B2GP-PLYP-D3(BJ)": 10.53, "CCSD(T)": 10.63}, {"member": "e⁻ + InMe2F → InMeF⁺ + CH3 + 2 e⁻ (X = Me)", "ωB97M-V": 9.85, "PBE0-D3(BJ)": 9.74, "r²SCAN-D4": 9.63, "B2GP-PLYP-D3(BJ)": 9.77, "CCSD(T)": 9.88}, {"member": "e⁻ + InFCl2 → InFCl⁺ + Cl + 2 e⁻ (X = Cl)", "ωB97M-V": 12.15, "PBE0-D3(BJ)": 12.1, "r²SCAN-D4": 12.19, "B2GP-PLYP-D3(BJ)": 12.11, "CCSD(T)": 12.17}, {"member": "e⁻ + InFBr2 → InFBr⁺ + Br + 2 e⁻ (X = Br)", "ωB97M-V": 11.39, "PBE0-D3(BJ)": 11.44, "r²SCAN-D4": 11.54, "B2GP-PLYP-D3(BJ)": 11.45, "CCSD(T)": 11.48}, {"member": "e⁻ + InFI2 → InFI⁺ + I + 2 e⁻ (X = I)", "ωB97M-V": 10.52, "PBE0-D3(BJ)": 10.6, "r²SCAN-D4": 10.65, "B2GP-PLYP-D3(BJ)": 10.6, "CCSD(T)": 10.58}, {"member": "e⁻ + InF(NH2)2 → InF(NH2)⁺ + NH2 + 2 e⁻ (X = NH2, amido)", "ωB97M-V": 10.74, "PBE0-D3(BJ)": 10.59, "r²SCAN-D4": 10.55, "B2GP-PLYP-D3(BJ)": 10.71, "CCSD(T)": 10.79}, {"member": "e⁻ + InF(OH)2 → InF(OH)⁺ + OH + 2 e⁻ (X = OH, hydroxo)", "ωB97M-V": 11.79, "PBE0-D3(BJ)": 11.66, "r²SCAN-D4": 11.72, "B2GP-PLYP-D3(BJ)": 11.8, "CCSD(T)": 11.89}], "agreement": {"margin": 0.05, "all methods": {"on_each_member's_sign": {"agree": 7, "disagree": 0}, "on_each_pair's_order": {"agree": 18, "disagree": 2, "too_close_to_tell": 1}}, "PBE0-D3(BJ) against ωB97M-V": {"on_each_member's_sign": {"agree": 7, "disagree": 0}, "on_each_pair's_order": {"agree": 19, "disagree": 1, "too_close_to_tell": 1}, "mean_difference": -0.06, "mean_absolute_difference_as_percent_of_the_mean_size": 0.9, "mean_absolute_difference_in_changes_between_members_as_percent_of_their_mean_size": 10.9}, "r²SCAN-D4 against ωB97M-V": {"on_each_member's_sign": {"agree": 7, "disagree": 0}, "on_each_pair's_order": {"agree": 18, "disagree": 2, "too_close_to_tell": 1}, "mean_difference": -0.0271, "mean_absolute_difference_as_percent_of_the_mean_size": 1.1, "mean_absolute_difference_in_changes_between_members_as_percent_of_their_mean_size": 18.2}, "B2GP-PLYP-D3(BJ) against ωB97M-V": {"on_each_member's_sign": {"agree": 7, "disagree": 0}, "on_each_pair's_order": {"agree": 20, "disagree": 1}, "mean_difference": -0.0129, "mean_absolute_difference_as_percent_of_the_mean_size": 0.5, "mean_absolute_difference_in_changes_between_members_as_percent_of_their_mean_size": 8.2}, "CCSD(T) against ωB97M-V": {"on_each_member's_sign": {"agree": 7, "disagree": 0}, "on_each_pair's_order": {"agree": 20, "disagree": 0, "too_close_to_tell": 1}, "mean_difference": 0.0514, "mean_absolute_difference_as_percent_of_the_mean_size": 0.5, "mean_absolute_difference_in_changes_between_members_as_percent_of_their_mean_size": 4.3}}}, {"quantity": "the threshold at 0 K of dissociative attachment, with the electron on what remains, in eV", "methods_and_checks": ["A threshold is the least energy that an electron has to bring for the parts at rest, with no barrier or resonance calculated, and a negative one means that the step gives out energy. Single points in PySCF, in a triple-zeta basis with diffuse functions (quadruple zeta for CCSD(T)), on ωB97X-D3(BJ) structures, with a shared spin–orbit shift and, unless the value is vertical, zero-point energy. A member may never have been made. Each ion has the lowest form that any start reached. Other isomers weren't searched for, and may lie lower. Thresholds of attachment aren't checked against measurements."], "members": [{"member": "e⁻ + InH2F → InHF⁻ + H (X = H)", "ωB97M-V": 0.97, "PBE0-D3(BJ)": 0.88, "r²SCAN-D4": 0.92, "B2GP-PLYP-D3(BJ)": 0.86, "CCSD(T)": 0.91}, {"member": "e⁻ + InMe2F → InMeF⁻ + CH3 (X = Me)", "ωB97M-V": 0.79, "PBE0-D3(BJ)": 0.75, "r²SCAN-D4": 0.58, "B2GP-PLYP-D3(BJ)": 0.69, "CCSD(T)": 0.71}, {"member": "e⁻ + InFCl2 → InFCl⁻ + Cl (X = Cl)", "ωB97M-V": 0.41, "PBE0-D3(BJ)": 0.41, "r²SCAN-D4": 0.44, "B2GP-PLYP-D3(BJ)": 0.28, "CCSD(T)": 0.35}, {"member": "e⁻ + InFBr2 → InFBr⁻ + Br (X = Br)", "ωB97M-V": -0.16, "PBE0-D3(BJ)": -0.06, "r²SCAN-D4": -0.02, "B2GP-PLYP-D3(BJ)": -0.17, "CCSD(T)": -0.16}, {"member": "e⁻ + InFI2 → InFI⁻ + I (X = I)", "ωB97M-V": -0.74, "PBE0-D3(BJ)": -0.6, "r²SCAN-D4": -0.61, "B2GP-PLYP-D3(BJ)": -0.67, "CCSD(T)": -0.73}, {"member": "e⁻ + InF(NH2)2 → InF(NH2)⁻ + NH2 (X = NH2, amido)", "ωB97M-V": 0.6, "PBE0-D3(BJ)": 0.55, "r²SCAN-D4": 0.43, "B2GP-PLYP-D3(BJ)": 0.52, "CCSD(T)": 0.57}, {"member": "e⁻ + InF(OH)2 → InF(OH)⁻ + OH (X = OH, hydroxo)", "ωB97M-V": 0.67, "PBE0-D3(BJ)": 0.63, "r²SCAN-D4": 0.63, "B2GP-PLYP-D3(BJ)": 0.62, "CCSD(T)": 0.71}], "agreement": {"margin": 0.05, "all methods": {"on_each_member's_sign": {"agree": 6, "disagree": 0, "too_close_to_tell": 1}, "on_each_pair's_order": {"agree": 19, "disagree": 0, "too_close_to_tell": 2}}, "PBE0-D3(BJ) against ωB97M-V": {"on_each_member's_sign": {"agree": 7, "disagree": 0}, "on_each_pair's_order": {"agree": 21, "disagree": 0}, "mean_difference": 0.00286, "mean_absolute_difference_as_percent_of_the_mean_size": 10.6, "mean_absolute_difference_in_changes_between_members_as_percent_of_their_mean_size": 14.1}, "r²SCAN-D4 against ωB97M-V": {"on_each_member's_sign": {"agree": 6, "disagree": 0, "too_close_to_tell": 1}, "on_each_pair's_order": {"agree": 19, "disagree": 0, "too_close_to_tell": 2}, "mean_difference": -0.0243, "mean_absolute_difference_as_percent_of_the_mean_size": 17.7, "mean_absolute_difference_in_changes_between_members_as_percent_of_their_mean_size": 23.7}, "B2GP-PLYP-D3(BJ) against ωB97M-V": {"on_each_member's_sign": {"agree": 7, "disagree": 0}, "on_each_pair's_order": {"agree": 21, "disagree": 0}, "mean_difference": -0.0586, "mean_absolute_difference_as_percent_of_the_mean_size": 12.7, "mean_absolute_difference_in_changes_between_members_as_percent_of_their_mean_size": 11.7}, "CCSD(T) against ωB97M-V": {"on_each_member's_sign": {"agree": 7, "disagree": 0}, "on_each_pair's_order": {"agree": 20, "disagree": 0, "too_close_to_tell": 1}, "mean_difference": -0.0257, "mean_absolute_difference_as_percent_of_the_mean_size": 6.5, "mean_absolute_difference_in_changes_between_members_as_percent_of_their_mean_size": 7.7}}}]}